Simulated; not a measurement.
{"formula": "La4RhSn", "space_group": "P2_1/m", "property": "plasma frequency and Fermi velocity", "method": {"name": "r²SCAN", "program": "The DFT code and BoltzTraP2 26.3.1", "known_error": "In our tests on 28 metals, its plasma frequencies missed the measured ones by 13% in the median and were mostly too high, most of all in the magnets Fe and FeSn, at 1.7 and 2.6 times the measured."}, "notes": ["BoltzTraP2 interpolated the bands from 1110 irreducible k-points. The sums over the Fermi surface are at 300 K, without spin–orbit coupling. The plasma frequency is Drude's, unscreened. All electrons are taken to have one mean free path λ, which isn't calculated. Correlations that make electrons heavier are left out.", "These are the figures of the magnetic order that is given, and can change much with that order."], "caution": "The crystal's structure or ground state is in some doubt; see the notes after the results.", "structure": {"cell": {"a": 6.432, "b": 7.209, "c": 8.431, "beta": 95.82}, "sites": [["La", "2e", 0.0977, 0.25, 0.0632], ["La", "2e", 0.8408, 0.25, 0.6231], ["La", "4f", 0.3961, 0.5044, 0.7778], ["Rh", "2e", 0.6695, 0.25, 0.9383], ["Sn", "2e", 0.2843, 0.25, 0.4425]], "relaxed_in": "r²SCAN", "starting_structure": "a calculated one from the Alexandria database"}, "values": {"plasma_frequency_eV": 1.39, "rms_fermi_velocity_1e5_m_per_s": 1.94, "resistivity_times_mean_free_path_1e-16_ohm_m2": 54.1, "lowest_plasma_frequency_eV": 1.27, "highest_plasma_frequency_eV": 1.55, "resistivity_times_mean_free_path_along_best_axis_1e-16_ohm_m2": 47.4, "resistivity_times_mean_free_path_along_worst_axis_1e-16_ohm_m2": 61.2}, "ground_state": {"method": "r²SCAN", "program": "dft", "energy_above_hull_meV_per_atom": 66, "magnetic_order": "antiferromagnetic"}, "notes_on_the_results": {"notes": ["The plasma frequency is 1.55 eV at 13° from the normal to the bc plane, 1.34 along b and 1.27 at 13° from c, with a root mean square of 1.39. On their own k-mesh, these sums have 0.64 states per eV and atom at the Fermi level.", "The resistivity times λ is 47.4 × 10⁻¹⁶ Ω m² at 8° from the normal to the bc plane, 55.6 along b and 61.2 at 8° from c, with a harmonic mean of 54.1.", "The remaining notes are on the crystal's structure and ground state.", "DFT often gives a metal weak moments that the real one lacks, so this one's may not be real."]}, "run_times": {"this_property": ["r²SCAN single point with band energies, 8 runs (12 atoms, 240 k-points, spin-polarised): from 2.0 min (bands at 66 k-points) to 4.3 min (bands at 555 k-points) on 16 vCPUs, summing to 26 min.", "BoltzTraP2, band interpolation and Boltzmann transport, 4 runs (12 atoms, 18 bands): from 4 s (66 irreducible k-points) to 11 s (1,110 irreducible k-points) on 4 vCPUs (AMD EPYC), summing to 24 s.", "Together these used 7.1 vCPU-hours."]}}